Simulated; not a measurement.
{"formula": "YZrPt2", "space_group": "P2_1/m", "property": "optical response and colour of a metal", "method": {"name": "r²SCAN", "program": "dft", "known_error": "In our tests on 21 metals, its reflectance near 633 nm missed the measured one by 4 percentage points in the median, but by 19 to 28 in copper, TiN and AuAl₂, and in an earlier test by 38 in VN."}, "notes": ["The spectrum is that of independent particles, without local fields or spin–orbit coupling. The free electrons' damping isn't calculated, but taken as 0.1 eV. The transitions between bands are smeared by 0.1 eV, and their lifetimes, which would smooth peaks and dips, are left out.", "A reflectance is a flat surface's at normal incidence, and the colour is that of its mirror reflection in daylight. They and ε are means over polarisations. The film is free-standing and has that mean ε, and the sunlight is AM1.5G. The sphere is far smaller than the wavelength, and a value for a range is a mean over photon energy. The dip is the lowest clear local minimum from 390 to 750 nm, and its place is only rough.", "The lowest plasmon is taken as the first energy at which ε₁ rises through zero with an ε₂ under 2, or under 5 if that zero is sharp. The strongest peak of energy loss can lie far higher. Over 8 eV ε₁ often grazes zero, so the plasmon can be many eV wide, and another zero could have counted. Its energy hasn't been tested against measurement."], "values": {"unscreened_plasma_energy_of_free_electrons_eV": 3.49, "least_unscreened_plasma_energy_over_polarisations_eV": 3.24, "polarisation_of_plasmon_and_onset": "in the direction in which the crystal conducts best", "lowest_plasmon_eV": 12.68, "interband_onset_eV": null, "reflectance_percent": {"450 nm": 47, "550 nm": 46, "633 nm": 41, "650 nm": 42}, "permittivity_at_633_nm": {"ε1": 2.4, "ε2": 12}, "dip_in_reflectance": {"wavelength_nm": 620, "reflectance_percent": 41}, "interband_ε2": {"0.5 eV": 81, "0.75 eV": 60, "1 eV": 40, "1.25 eV": 25, "1.5 eV": 14, "2 eV": 12, "3 eV": 15, "5 eV": 9.6}, "colour_CIELAB": {"L*": 73, "a*": -2, "b*": -3, "C*": 4}, "sunlight_absorbed_by_an_opaque_piece_percent": 43, "daylight_through_a_10_nm_film_percent": 31, "width_of_hyperbolic_range_eV": 0.0, "absorption_of_a_small_sphere_in_water_um2_per_um3": {"400 to 700 nm": 15, "700 to 1350 nm": 7.2}, "mean_interband_ε2_from_800_to_2500_nm": 41}, "structure": {"cell": {"a": 5.476, "b": 4.404, "c": 7.223, "beta": 108.73}, "sites": [["Y", "2e", 0.2253, 0.25, 0.4297], ["Zr", "2e", 0.2148, 0.25, 0.9326], ["Pt", "2e", 0.6713, 0.25, 0.2665], ["Pt", "2e", 0.6892, 0.25, 0.8209]], "relaxed_in": "r²SCAN", "starting_structure": "a calculated one from the Alexandria database"}, "ground_state": {"method": "r²SCAN", "program": "dft", "energy_above_hull_meV_per_atom": 21, "magnetic_order": "none"}, "notes_on_the_results": {"notes": ["The free electrons' plasma energy is 3.49 eV (3.7 along b, 3.6 at 18° from a and 3.2 at 36° from c). The plasmon is given for light polarised in the direction in which the crystal conducts best. That polarisation's ε₁ first rises through zero at 1.78 eV, but with an ε₂ of 9.8 that is too damped to count as a plasmon. The lowest zero that is sharp, or has little loss, is the plasmon at 12.68 eV.", "Up to 8 eV, the mean ε₂ of the transitions between bands has a local peak of 15 at 2.6 eV. For light polarised in the direction in which the crystal conducts best, the ε₂ of the transitions between bands is already over 1 at 0.3 eV, the lowest energy that is looked at, so no onset is given. A clear window, in which it stays under 1 just above the plasmon, is looked for only where the plasmon lies under 5 eV.", "At 633 nm, by axis, ε is −0.73 + 14i at 23° from c, 4.0 + 11i at 42° from a and 4.0 + 10i along b. Depending on the polarisation, the reflectance runs from 37 to 48%, a contrast of 11 points.", "Between 0.5 and 5 eV, a small sphere of it in water absorbs with its most prominent peak at 1.80 eV, where its cross-section for each volume is 16 μm² per μm³ and ε is 0.41 + 9.7i for the polarisation that absorbs most. By 5 eV that cross-section has risen further, to 51. The sphere's plasmon needs ε₁ near −3.5 and a small ε₂.", "From 2.79 eV to 4.17 eV, ε₁ is negative for one polarisation and positive for another, and that is the widest of several such stretches. But to count as hyperbolic it has to be larger in size than ε₂ in both, and no such range is 0.05 eV wide. Within that stretch it comes nearest at 3.08 eV, where ε is −1.8 + 13i nearly perpendicular to the ab plane and 2.5 + 17i along b."]}, "run_times": {"this_property": ["r²SCAN single point with independent-particle optics (8 atoms, 350 k-points, 175-point k-mesh for the optics, 149 bands, k·p interpolation between the k-points): 2.0 min on 4 vCPUs (AMD EPYC)."]}}